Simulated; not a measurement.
{"formula": "Li3Fe2(PO4)2F2", "space_group": "P-1", "property": "effective masses", "method": {"name": "r²SCAN+U without spin–orbit coupling or phonons, as the bare bands' conductivity masses, averaged over each edge's carriers at 300 K", "program": "The DFT code and BoltzTraP2 26.3.1"}, "notes": ["A carrier's mass is the harmonic mean over directions.", "The distance to the next band is the least at one k-point, among the states within 0.1 eV of the edge.", "The moments are held in their order, which a real crystal may have lost at 300 K. Another order, even of nearly the same energy, can halve or double a heavy mass.", "Values are capped at 50 mₑ. A heavier mass is only rough, and the interpolation's noise can make it far too light.", "These masses can depend strongly on the U, and with the same U two codes differed by a quarter in one of our tests. Real carriers in such a crystal may hop as small polarons, which are left out.", "The remaining notes are on the crystal's structure and ground state.", "In our tests on oxides, the gap in r²SCAN with a U missed measured ones by 0.5 eV on average, and was about as often too wide as too narrow.", "r²SCAN+U can choose the wrong magnetic order, or give one to a crystal that really has none."], "caution": "Some of these results are doubtful; see the notes after them.", "values": {"electron_mass_mₑ": "over 50", "electron_masses_by_direction_mₑ": {"along c": "over 50", "at 28° from [110]": "over 50", "at 8° from [1−10]": "over 50"}, "electron_density_of_states_mass_mₑ": 27, "effective_density_of_conduction_states_at_300_K_per_cm3": 3.5e+21, "distance_to_the_next_conduction_band_of_its_spin_eV": 0.06, "hole_mass_mₑ": "over 50", "hole_masses_by_direction_mₑ": {"at 18° from [1−1−1]": "over 50", "at 8° from [110]": "over 50", "at 10° from [101]": "over 50"}, "hole_density_of_states_mass_mₑ": 25, "effective_density_of_valence_states_at_300_K_per_cm3": 3.1e+21, "distance_to_the_next_valence_band_of_its_spin_eV": 1.08}, "structure": {"cell": {"a": 5.15, "b": 5.325, "c": 7.284, "alpha": 106.83, "beta": 107.73, "gamma": 97.35}, "sites": [["Li", "1a", 0, 0, 0], ["Li", "2i", 0.2515, 0.4123, 0.3476], ["Fe", "1d", 0.5, 0, 0], ["Fe", "1f", 0.5, 0, 0.5], ["P", "2i", 0.1638, 0.364, 0.7408], ["O", "2i", 0.136, 0.759, 0.4251], ["O", "2i", 0.1653, 0.6623, 0.8381], ["O", "2i", 0.2237, 0.2215, 0.8964], ["O", "2i", 0.3772, 0.3401, 0.6263], ["F", "2i", 0.3477, 0.0827, 0.2443]], "relaxed_in": "r²SCAN+U (U = 2.5 eV on Fe)", "starting_structure": "a calculated one from the Materials Project"}, "ground_state": {"method": "r²SCAN+U", "program": "dft", "energy_above_hull_meV_per_atom": 29, "magnetic_order": "antiferromagnetic", "kind_of_order_is_decided_in_this_method": false}, "notes_on_the_results": {"notes": ["Electrons: 98 mₑ along c, 240 at 28° from [110] and 320 at 8° from [1−10], with a harmonic mean of 170. Their density-of-states mass, with all bands and valleys, is 27.0 mₑ. At the edge's own wavevector, the next band of its spin lies 0.10 eV higher. Among the states within 0.1 eV of the edge, that vertical distance falls to about 0.06 eV.", "Holes: 270 mₑ at 18° from [1−1−1], 470 at 8° from [110] and 650 at 10° from [101], with a harmonic mean of 410. Their density-of-states mass, with all bands and valleys, is 24.8 mₑ. At the edge's own wavevector, the next band of its spin lies 1.19 eV lower. Among the states within 0.1 eV of the edge, that vertical distance falls to about 1.08 eV.", "The gap of these bands, 0.72 eV, is well under HSE06's, 1.26, but HSE06 can overstate the gaps of such compounds, so either may be the nearer.", "The magnetic cell is twice as large as the crystal's primitive cell. That folds the bands, so the next band can be the same one, brought from another wavevector.", "The remaining notes are on the crystal's structure and ground state.", "The magnetic order is undecided, since the lowest states are too close to rank with confidence.", "The gap depends on the order: in r²SCAN+U and on the same k-points, another state, with a net moment of 1.0 μB per formula unit, has a gap that is 0.07 eV narrower."], "on_the_method": {"known_error": "We have no test on magnets or on bands as narrow as its electrons' and holes', whose masses depend strongly on the functional and the U, and whose real carriers often hop as small polarons."}}, "run_times": {"this_property": ["r²SCAN+U single point with band energies, 4 runs (34 atoms, 120 k-points, spin-polarised): from 43 s (bands at 40 k-points) to 2.6 min (bands at 320 k-points) on 16 vCPUs (Intel Xeon), summing to 6.1 min.", "BoltzTraP2, band interpolation and Boltzmann transport (34 atoms, 8 bands, 85 irreducible k-points): 5 s on 4 vCPUs (AMD EPYC).", "Together these used 98 vCPU-minutes."]}}